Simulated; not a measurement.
{"formula": "CrRhAs", "space_group": "P-62m", "property": "Raman spectrum", "method": {"name": "harmonic modes at Γ, from force constants by displacements in r²SCAN", "program": "The DFT code, with our own scripts for the modes and their symmetries", "known_error": "In our tests on 8 metals, half of 23 measured Raman lines were met within 2.1%, but three were 13 to 15% off."}, "notes": ["Only a few kinds of bond are examined in naming a mode's motion, so it may also stretch others.", "The lines' areas aren't calculated.", "The magnetic order has less symmetry than the atoms, and the modes are averaged over its domains, so any splitting that it causes is left out.", "Scattering by magnons is left out.", "The k-points can move a metal's low modes far: in our tests a denser mesh raised one by half in one metal, and made a large imaginary one real in another.", "The remaining notes are on the crystal's structure and ground state.", "r²SCAN can give a metal moments that are too large, or that the real one lacks, and can choose the wrong order.", "r²SCAN's large moments on Cr made several metals' volumes over 5% too large in our tests."], "caution": "Some of these results are doubtful; see the notes after them.", "values": {"lines_allowed_by_symmetry": 10, "strongest_line_cm-1": null, "strongest_line_percent_of_area": null, "strongest_line_efficiency_1e-9_per_cm_per_sr": null, "total_efficiency_1e-9_per_cm_per_sr": null, "lines": [{"frequency_cm-1": 105, "symmetry": "E″", "kinetic_energy_and_motion": "Rh 99%"}, {"frequency_cm-1": 117, "symmetry": "E′", "kinetic_energy_and_motion": "Cr 86%"}, {"frequency_cm-1": 143, "symmetry": "E′", "kinetic_energy_and_motion": "Rh 52%, As 41%"}, {"frequency_cm-1": 171, "symmetry": "E′", "kinetic_energy_and_motion": "Cr 40%, Rh 31%, As 29%"}, {"frequency_cm-1": 177, "symmetry": "A1′", "kinetic_energy_and_motion": "Cr 72%, Rh 28%"}, {"frequency_cm-1": 184, "symmetry": "E″", "kinetic_energy_and_motion": "Cr 99%"}, {"frequency_cm-1": 225, "symmetry": "A1′", "kinetic_energy_and_motion": "Rh 72%, Cr 28%"}, {"frequency_cm-1": 234, "symmetry": "E′", "kinetic_energy_and_motion": "As 58%, Cr 34%; stretches Rh–As"}, {"frequency_cm-1": 256, "symmetry": "E′", "kinetic_energy_and_motion": "As 68%, Rh 28%; stretches Rh–As"}, {"frequency_cm-1": 260, "symmetry": "E′", "kinetic_energy_and_motion": "As 65%, Rh 30%; stretches Rh–As"}], "optical_modes_by_where_symmetry_allows_them": {"Raman": "2A1′ + 2E″", "infrared": "3A2″", "Raman and infrared": "6E′", "neither Raman nor infrared": "A1″ + 2A2′"}}, "structure": {"cell": {"a": 6.438, "c": 3.747}, "sites": [["Cr", "3f", 0.4086, 0, 0], ["Rh", "3g", 0.7448, 0, 0.5], ["As", "1a", 0, 0, 0], ["As", "2d", "1/3", "2/3", 0.5]], "relaxed_in": "r²SCAN", "starting_structure": "a measured one from the Crystallography Open Database"}, "ground_state": {"method": "r²SCAN", "program": "dft", "energy_above_hull_meV_per_atom": 0, "magnetic_order": "antiferromagnetic"}, "notes_on_the_results": {"notes": ["In r²SCAN the crystal has no gap, so any laser would be in resonance.", "A separate calculation of its harmonic spectrum, by frozen waves, found no imaginary mode at its own wavevectors.", "The remaining notes are on the crystal's structure and ground state.", "Learned potentials relaxed some other structures of this formula and put them higher, and DFT didn't calculate them, so one may still be lower.", "A non-collinear magnetic order, of which none was calculated, is likely to be lower.", "In its magnetic order, a distortion strains the crystal by up to 0.3% and shifts atoms by up to 0.04 Å, which is averaged out in the structure that is given."]}, "run_times": {"this_property": ["r²SCAN finite-difference Γ-point phonons with their ground state (18 atoms, 336 k-points, spin-polarised): 2.2 h on 16 vCPUs (AMD EPYC)."]}}